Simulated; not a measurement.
{"formula": "Zr2SnN", "space_group": "P6_3/mmc", "property": "Mössbauer parameters", "of": {"nucleus": "119Sn"}, "method": {"name": "r²SCAN", "program": "dft", "known_error": "In our tests its isomer shifts missed 27 measured ones by 0.12 mm/s on average, and its splittings were typically a quarter off, and too large for tin(II)."}, "notes": ["The parameters are for atoms at rest. Velocities are for the γ ray of 23.87 keV. The splitting has the sign of eQVzz, for the excited level's tabulated quadrupole moment Q of −132 mb (Stone, IAEA, INDC(NDS)-0833, 2021).", "The isomer shift is against CaSnO₃ or SnO₂, from the density at the nucleus by a straight line that is fitted to the measured shifts of 27 sites. How well it ranks similar crystals hasn't been tested.", "Spin–orbit coupling is left out, which can move the gradients at and beside Sn. In our tests it moved some heavy elements' by next to nothing, and Bi's in Bi₂Se₃ by over half."], "values": {"sites": {"Sn": {"isomer_shift_mm_per_s": 2.01, "quadrupole_splitting_mm_per_s": 2.26, "Vzz_1e21_V_per_m2": -27.3, "asymmetry": 0, "Vzz_axis": "along c"}}}, "structure": {"cell": {"a": 3.305, "c": 14.63}, "sites": [["Zr", "4f", "1/3", "2/3", 0.5857], ["Sn", "2c", "1/3", "2/3", 0.25], ["N", "2a", 0, 0, 0]], "relaxed_in": "r²SCAN", "starting_structure": "a calculated one, made by putting other elements into a structure from the Materials Project or the Crystallography Open Database and relaxing it with the learned potential PET-OMat"}, "ground_state": {"method": "r²SCAN", "program": "dft", "energy_above_hull_meV_per_atom": 54, "magnetic_order": "none"}, "notes_on_the_results": {"notes": ["By Löwdin's projections, Sn's valence shell holds 1.41 s and 2.86 p electrons, of which the p orbital along the axis of Vzz holds 1.19 electrons, and the two across it 0.83 each on average. These counts move charge from anions to cations, so they compare only between sites with like neighbours, and to about 0.03 electron. In our tests such counts followed large changes of a gradient, but not always those of about 10%. In a few test crystals an s electron was worth about +3.6 mm/s of shift, and a p electron −0.4."]}, "run_times": {"this_property": ["r²SCAN single point with electric field gradients (8 atoms, 3,750 k-points): 9 s on 16 vCPUs (AMD EPYC).", "r²SCAN single point with electric field gradients (8 atoms, 1,805 k-points): 15 s on 4 vCPUs (AMD EPYC).", "r²SCAN single point (8 atoms, 900 k-points): 22 s on 4 vCPUs (Intel Xeon).", "Together these used 4.9 vCPU-minutes."]}}